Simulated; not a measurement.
{"formula": "Ba2Pd5B4", "space_group": "C2/m", "property": "orbital make-up of the electronic states", "method": {"name": "r²SCAN, with Löwdin's projections of the states", "program": "our DFT code", "known_error": "In our tests on 61 crystals, our DFT code and VASP agreed within 0.05 eV on a centre and 1 point on a share nine times in ten, but another choice of orbitals often changes a share by 10 to 60% of itself, and typically moves a centre by 0.1 eV, or by 0.3 for an early metal's d and 0.7 for a metal's p."}, "notes": ["Our DFT code projects the states on free atoms' orbitals, made orthogonal by Löwdin's method, and our own script averages over energy, so counts and shares are approximate.", "A shell's centre is the mean energy of the middle 80% of its filled states, over all its element's atoms, and its marks are the means around their 10% and 90% points. Its count includes its share of the bonds, so a formally empty shell has one too.", "Energies are from the Fermi level, and states are counted down to −12 eV, or −17 for Ba 5p and B 2p. A shell may have gaps between its marks, so its centre is a mean and needn't be a level. Weight in a distant band can pull a mark far out, and the centre too.", "Densities of states are of both spins, and are converged to about 5%, except beside narrow peaks and in dips. Those at the Fermi level are averaged over about 0.1 eV, so beside a steep edge they take in its tail.", "The rest of the states lies in shells that aren't named, such as most elements' outer s, or in no orbital, as between the atoms. Most metals' empty p shells aren't projected on, so their neighbours' counts and shares take in part of that weight.", "The empty d shell of Ba is projected on for the shares, and not for the counts.", "The d shell of Ba is wide enough to take in part of the neighbours' states, so its weight at the Fermi level can be too high.", "These states are calculated without spin–orbit coupling, which would split Ba 5p."], "values": {"filled_shells": {"Ba 5p": {"electrons_per_atom": 6.0, "centre_eV": -13.53, "lower_mark_eV": -14.0, "upper_mark_eV": -12.2}, "Pd 4d": {"electrons_per_atom": 9.3, "centre_eV": -3.17, "lower_mark_eV": -5.1, "upper_mark_eV": -1.6}, "B 2p": {"electrons_per_atom": 2.7, "centre_eV": -4.0, "lower_mark_eV": -8.5, "upper_mark_eV": -0.8}}, "states_at_the_fermi_level_per_eV_per_atom": 0.3, "mean_states_per_eV_per_atom_in_ranges_from_the_fermi_level": {"−1.5 to 0 eV": 0.41, "−0.3 to 0 eV": 0.27, "0 to 0.3 eV": 0.26, "0 to 1.5 eV": 0.3}, "shares_at_the_fermi_level_percent": {"B 2p": 39, "Pd 4d": 38, "Ba 5d": 13, "the rest": 10}, "states_at_the_fermi_level_per_eV_per_atom_of_its_element": {"Ba 5d": 0.22, "Pd 4d": 0.25, "B 2p": 0.32}}, "structure": {"cell": {"a": 10.347, "b": 5.626, "c": 7.579, "beta": 125.17}, "sites": [["Ba", "4i", 0.2788, 0, 0.868], ["Pd", "2a", 0, 0, 0], ["Pd", "8j", 0.0787, 0.2447, 0.3712], ["B", "4i", 0.2242, 0, 0.3334], ["B", "4i", 0.4051, 0, 0.3929]], "relaxed_in": "r²SCAN", "starting_structure": "a calculated one from the Alexandria database"}, "ground_state": {"method": "r²SCAN", "program": "our DFT code", "energy_above_hull_meV_per_atom": 90, "magnetic_order": "none"}, "notes_on_the_results": {"notes": ["Within 1.5 eV of the Fermi level the density of states, per eV and atom and averaged over about 0.1 eV, is highest (0.75) at −1.40 eV. Within 1.5 eV of the Fermi level it is lowest (0.18) at +0.40 eV."]}, "run_times": {"this_property": ["Our DFT code, r²SCAN single point with density of states, 2 runs (11 atoms, 8×8×8 k-mesh, 14×14×14 k-mesh for the density of states): 37 s each on 16 vCPUs (AMD EPYC).", "Of these, the runs added for the analysis of the shells (methods run: r²SCAN) used 9.9 vCPU-minutes.", "Of these, the runs added for the analysis of the Fermi level (methods run: r²SCAN) used 9.9 vCPU-minutes.", "A calculation may also rest on runs that weren't added for it."]}}